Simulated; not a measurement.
{"formula": "Mg2Pt3O8", "space_group": "C2/m", "property": "point defect", "of": {"defect": "O vacancy", "site": ["O", "4i", 0.1046, 0, 0.3645]}, "method": {"name": "DD-RSH-CAM supercell at one k-point, with the atoms held where r²SCAN left them after a search in PBEsol, and corrected for its size", "program": "VASP 6.6.1, with our DFT code for the band gap and the permittivities, and pydefect 0.10.1 for the correction", "known_error": "Seven anion vacancies' levels were 0.2 eV from measured ones on average."}, "notes": ["A charge more negative than −2 would be unusual for this defect, and isn't counted.", "Each charge's spin was chosen at a k-point that splits degenerate levels, and in PBEsol unless another came close there, so a higher one may be the true one.", "The remaining notes are on the crystal's structure and ground state.", "In our tests on compounds of Rh, Ir, Pd, Pt or Au with oxygen or a halogen, the gap in r²SCAN was typically 30 to 50% narrower than HSE06's, which may itself be too wide."], "caution": "Some of these results are doubtful; see the notes after them.", "values": {"host_band_gap_eV": 4.13, "stable_charges": [0, -1, -2], "further_charges_may_be_stable": true, "transition_levels": [{"charges": "0/-1", "above_valence_band_eV": 2.7, "below_conduction_band_eV": 1.43}, {"charges": "-1/-2", "above_valence_band_eV": 3.16, "below_conduction_band_eV": 0.97}]}, "structure": {"cell": {"a": 9.634, "b": 6.03, "c": 5.297, "beta": 100.75}, "sites": [["Mg", "4i", 0.2976, 0, 0.9202], ["Pt", "2a", 0, 0, 0], ["Pt", "4h", 0, 0.2516, 0.5], ["O", "4i", 0.1046, 0, 0.3645], ["O", "4i", 0.3961, 0, 0.6274], ["O", "8j", 0.1224, 0.2276, 0.8574]], "relaxed_in": "r²SCAN", "starting_structure": "a calculated one from the Alexandria database"}, "ground_state": {"method": "r²SCAN", "program": "our DFT code", "energy_above_hull_meV_per_atom": 35, "magnetic_order": "none"}, "notes_on_the_results": {"notes": ["Charges from +2 to −4 were calculated, in a supercell of 78 atoms whose images lie 9.6 Å apart. There, at one mean-value k-point, away from Γ, VASP relaxed 19 defect structures with PBEsol, and then, with r²SCAN, the best at each charge that the defect held. A relaxation stops, often at its first step in the second functional, once it is predicted to gain under 4 meV more in the first or 8 meV in the second, and that gain is counted. One that runs out of steps may have up to 50 meV left. The size correction (after Kumagai and Oba) uses a static permittivity of 7.3 to 10.3 by axis. Of three sites it is on the one that is lowest at a charge of +2, by 0.60 and 1.18 eV in PBEsol. Its other charges were started only there, and on another site its levels may differ.", "VASP then ran DD-RSH-CAM on five of the defect's structures and on the perfect cell, with the atoms held. Those are the states that were stable in r²SCAN or might become so, and the hybrid hasn't tested any other charge. The valence-band top is the perfect cell's highest level, moved by r²SCAN's step from its k-point to the true top, and the gap of 4.1 eV is DD-RSH-CAM's by our DFT code. These values leave out spin–orbit coupling, which widens the ground state's gap by 0.04 eV. DD-RSH-CAM's share of exact exchange falls from 100% at short range to 18% at long range, which is the inverse of the crystal's electronic permittivity, and is half way between at 0.3 Å. Where a band edge is made of d levels whose shell isn't full, DD-RSH-CAM's gap can be far too wide: by 1 to 3 eV in the monoxides from MnO to NiO (Liu et al., 2020, J. Phys.: Condens. Matter 32, 015502). In our tests it is 0.7 eV too wide in TiO₂, whose shell is empty, and in LiCoO₂, whose cobalt has no moment, it is 6.5 eV where HSE06 gives 4.2.", "The study in r²SCAN has these doubts. At a charge of −3, but for the move of the conduction-band bottom to HSE06's, electrons are bound hardly more deeply than in the perfect crystal, if at all, and may lie on the host. So that charge isn't counted. Whether a charge more negative than −1 is stable isn't known, since that turns on an energy that this method can't give. The hybrid ran only on its structures, so a level beside a charge of −3 isn't settled here either.", "As the Fermi level rises through the gap, the defect's charge seems to go from 0 to −1, then −2, then −3, then −4. (0/−1) lies 2.70 eV above the valence-band top and 1.43 eV below the conduction-band bottom. (−1/−2) lies 3.16 eV above the valence-band top and 0.97 eV below the conduction-band bottom. (−2/−3) isn't settled, and came out 3.55 eV above the valence-band top and 0.58 eV below the conduction-band bottom. (−3/−4) isn't settled, and came out 4.00 eV above the valence-band top and 0.13 eV below the conduction-band bottom. No positive state was found to be stable in the gap.", "Counting from the valence-band top, the study from r²SCAN's energies, in HSE06's gap of 3.0 eV, has (0/−1) at 2.19 eV; (−1/−3) at 2.76 eV. That puts (0/−1) 0.85 eV and (−1/−3) 0.28 eV below HSE06's conduction-band bottom. Not all of that study's levels are settled.", "At a charge of 0, its 3 nearest Pt (at first 2.02 Å away) move about 0.1 Å inwards. At a charge of −1, with one unpaired electron and 64% of the atoms' spin on one Pt and one O, its 3 nearest Pt (at first 2.02 Å away) move about 0.1 Å inwards. At a charge of −2, with two unpaired electrons and 84% of the atoms' spin on three Pt and two O, its 3 nearest Pt (at first 2.02 Å away) move about 0.1 Å inwards. At a charge of −3, with one unpaired electron and 75% of the atoms' spin on two Pt and one O, its 3 nearest Pt (at first 2.02 Å away) move about 0.1 Å inwards. At a charge of −4, its 3 nearest Pt (at first 2.02 Å away) move about 0.1 Å inwards.", "At a charge of 0, DD-RSH-CAM leaves a force of 1.0 eV/Å, net of any in the perfect cell, on an atom, so that state might gain up to some tenths of an eV by relaxing.", "That near the conduction-band bottom, and at so high a charge, (−3/−4) may not lie in the gap at all, given the error of the correction for the cell's size. At a charge of −3 or −4 the defect has more electrons than its kind usually holds. The extra electrons may be trapped on the host's atoms beside it, and no run shows whether they would be lower if trapped far away.", "In the study in r²SCAN, the last electron at a charge of −2 is bound hardly more deeply, if at all, than one that traps itself in the perfect crystal, which gains 0.55 eV with its self-interaction avoided. So it may belong or pass to the host, and that charge may not be stable.", "The remaining notes are on the crystal's structure and ground state.", "Another structure of this formula, one built by analogy with a form of Ca₂Pt₃O₈, in space group R-3m, lies 8 meV per atom below the crystal."]}, "run_times": {"this_property": ["Our DFT code, r²SCAN DFPT permittivity and Born charges with their ground state (13 atoms, 5×5×5 k-mesh, further k-points of its own for the field's response): 16 s on 16 vCPUs (AMD EPYC).", "Our DFT code, RPA@r²SCAN dielectric matrix at one q-point with its ground state (13 atoms, 4 k-points, 631 empty bands, 150 eV screening cutoff): 9 s on 16 vCPUs (Intel Xeon).", "Our DFT code, DD-RSH-CAM single point (13 atoms, 75 k-points): 56 s on 16 vCPUs (Intel Xeon).", "Our DFT code, DD-RSH-CAM's screened stand-in single point with band energies (13 atoms, 75 k-points, bands at 6 k-points): 2.2 min on 16 vCPUs (Intel Xeon).", "Our DFT code, r²SCAN single point (13 atoms, 72 k-points): 11 s on 4 vCPUs (Intel Xeon).", "Our DFT code, HSE06 single point with band energies (13 atoms, 75 k-points, bands at 6 k-points): 98 s on 16 vCPUs (Intel Xeon).", "Our DFT code, r²SCAN single point with band energies (13 atoms, 135 k-points, bands at 4 k-points): 14 s on 4 vCPUs (Intel Xeon).", "Our DFT code, r²SCAN DFPT Γ-point phonons, permittivity and Born charges with their ground state (13 atoms, 5×5×5 k-mesh, further k-points of its own for the field's response): 51 s on 16 vCPUs (AMD EPYC).", "pydefect, finite-size charge corrections, 27 runs: 2 to 4 s each on 4 vCPUs, summing to 65 s.", "Its runs, timed or not, include those on the perfect crystal, and the semilocal search for the defect's structures."]}}